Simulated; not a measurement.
{"material": "amorphous SiO₂/largely crystalline HfO₂ with an oxide layer of 50% Al and 50% Na", "family": "dipole layers between amorphous silica and largely crystalline hafnia", "design": {"dopant": "Na", "codopant": "Al", "share": 50}, "added_cations_1e14_per_cm2": {"Al": 3.63, "Na": 3.63}, "method": "Learned potentials made this structure. NEP89 quenched the two films, and PET-MAD relaxed them, and then, with every mass set to 25 u, melted the middle of the stack at 5000 K, held it at 3200 K for 4.5 ps, cooled it to 1400 K in 9 ps and then to 100 K, and relaxed it. r²SCAN at 500 eV (PAW, Γ point, dipole correction) then relaxed it for up to 12 steps, towards 0.12 eV/Å. Atoms tagged 0 stayed where the potentials put them, and those tagged 2 moved as one body. The undoped stacks' and crystalline oxides' values were calculated beforehand in the DFT code, with the same PAW files. A threshold shift is the vacuum step of a blank, which is the same stack with a layer of HfO₂, less this stack's.", "check_against_measurements": "This method missed its check: for six elements, differences between mean shifts were 0.32 V off, where 0.25 was allowed and predicting no change gives 0.44. That supports a large change's direction, and not its size. The other quantities are unchecked. Measured with Al alone, in other stacks: +40 mV for each 10¹⁴/cm² (Suarez-Segovia et al., IEEE Electron Device Letters), and +0.12 V for 0.56 nm of its oxide (Zheng et al., IEEE Transactions on Electron Devices, 2022). No measured shift was compared for Na.", "limits": "There is no silicon channel, gate metal or fixed charge, and the layer was put at the interface by hand. The potentials have no explicit long-range electrostatics. PET-MAD's energies favour large dipoles more than r²SCAN's do, so it probably exaggerates differences between layers. The slab's free faces can set its gap. The melt's height is fixed by an assumed volume for each oxide, which the added thickness mostly repeats.", "note": "This is one small glass. Its step scatters from glass to glass by 0.6 to 1.2 V, depending on the layer, so only the mean of many is a prediction. A state's shares are as the DFT code divides it among the atoms, and another division would give other shares.", "zero_of_the_shifts": "The blank only adds HfO₂ to HfO₂, which should shift nothing, yet its vacuum step lies 0.26 ± 0.05 V from that of the stack with no layer, for an unknown cause. So the zero of these shifts is unsure by about that much, and those from the blank were mostly more negative than the measured ones.", "threshold_shift_of_all_cells_V": {"mean": -0.811, "standard_error": 0.077, "cells": 125, "mean_from_the_stack_with_no_layer": -0.545}, "r2SCAN": {"vacuum_step_hafnia_less_silica_eV": -1.757, "slab_gap_eV": 4.055, "highest_filled_state_shares": {"O": 0.94, "Si": 0.0, "Hf": 0.03, "Na": 0.0, "Al": 0.02}, "lowest_empty_state_shares": {"O": 0.41, "Si": 0.0, "Hf": 0.58, "Na": 0.0, "Al": 0.0}, "threshold_shift_V": 0.117, "largest_force_left_eV_per_angstrom": 0.063, "dopants": {"Al": {"effective_coordination_number": 3.93, "oxygen_bond_angstrom": 1.754, "share_of_its_oxygens_on_Si": 0.6, "share_of_its_oxygens_on_Hf": 0.4}, "Na": {"effective_coordination_number": 5.15, "oxygen_bond_angstrom": 2.488, "share_of_its_oxygens_on_Si": 0.68, "share_of_its_oxygens_on_Hf": 0.55}}, "Si_O_Si_bridges": 40, "oxygens_on_one_Si": 16, "O_O_bonds": 0}, "HSE06_on_that_structure": {"vacuum_step_hafnia_less_silica_eV": -1.902, "slab_gap_eV": 5.09}, "structure_from_the_learned_potentials": {"cell_angstrom": [10.5, 10.5, 28.0], "elements": "O O Si O Si O Si O O O O Si O Si O O Si O O O O O O Si O O O O Si O O O Si Si Si O O Si O O Si O Si O O Si Si O O Si O Si Si O Si Si O O O O O O O O O O O Si O O Si Si O O Hf Hf O O O Hf Hf O O O O Hf Hf O Hf O Hf Hf O O O O O O O Hf Hf O O O O O O O O O Hf Hf O O O Hf Hf O O Hf O Hf O O O O Hf O Hf Hf O Hf Hf O O O O O Hf O Hf O O O Na Na Na O Al O O O O O Na O Al Al Al O", "tags": "0000110011101101010100000011000010000101101100111010111101000110010010101112212211121221222121112122111121111221121212222122211122211222121212211111111111111111", "positions_angstrom": [[2.664, 7.051, 7.396], [5.564, 3.476, 7.868], [6.219, 0.589, 6.898], [2.446, 10.055, 8.808], [1.965, 0.893, 15.593], [7.319, 9.797, 9.99], [6.163, 3.412, 6.367], [1.375, 8.033, 5.364], [9.171, 9.633, 11.787], [6.691, 6.264, 10.117], [9.142, 5.427, 16.869], [8.824, 4.387, 7.185], [5.228, 6.497, 12.606], [5.202, 2.49, 11.393], [7.292, 1.156, 8.01], [2.029, 5.635, 10.997], [5.41, 6.345, 5.874], [3.824, 7.114, 9.752], [6.736, 7.254, 5.565], [0.192, 10.27, 9.847], [0.376, 8.959, 7.615], [8.032, 5.595, 7.865], [9.531, 3.603, 8.426], [0.558, 3.048, 8.448], [3.46, 4.846, 8.446], [6.916, 9.828, 6.163], [1.708, 9.827, 15.3], [6.23, 1.566, 10.502], [0.179, 8.973, 6.017], [4.008, 6.889, 5.18], [3.392, 2.081, 8.468], [5.607, 4.732, 5.55], [1.089, 4.323, 11.241], [7.649, 8.38, 6.355], [3.836, 6.4, 8.324], [9.908, 4.815, 6.045], [5.872, 1.86, 5.901], [9.92, 0.406, 11.085], [5.21, 6.528, 7.472], [1.324, 7.918, 9.896], [9.536, 6.457, 15.647], [7.77, 8.082, 7.966], [6.632, 6.495, 11.799], [8.854, 7.522, 10.039], [9.162, 8.438, 5.718], [3.307, 0.58, 7.846], [7.797, 6.783, 8.982], [0.381, 1.039, 12.176], [8.286, 7.404, 15.249], [0.934, 4.253, 5.939], [8.656, 10.411, 14.791], [4.21, 3.451, 8.732], [7.43, 0.895, 9.641], [5.855, 3.361, 12.601], [1.079, 9.239, 9.024], [8.182, 8.728, 10.902], [0.987, 2.714, 5.318], [4.497, 3.46, 10.324], [1.383, 4.032, 7.469], [1.86, 5.415, 5.306], [4.829, 0.07, 7.594], [1.13, 3.267, 9.944], [8.813, 1.387, 10.362], [2.594, 0.757, 6.391], [7.766, 3.491, 6.386], [4.31, 1.496, 12.324], [0.278, 0.039, 5.51], [2.464, 6.873, 5.776], [7.104, 8.087, 11.925], [0.528, 1.597, 7.699], [2.497, 7.159, 10.725], [1.073, 1.298, 6.169], [5.34, 1.483, 16.682], [2.447, 3.828, 18.442], [1.838, 2.124, 18.941], [2.436, 8.696, 22.4], [0.965, 8.699, 21.006], [3.046, 6.989, 14.604], [8.936, 8.707, 20.799], [2.437, 1.694, 22.399], [6.899, 9.098, 18.527], [10.372, 0.182, 19.187], [5.066, 4.767, 16.902], [1.29, 10.448, 22.82], [6.57, 9.255, 16.498], [2.436, 5.192, 22.397], [10.353, 3.446, 21.284], [1.91, 1.293, 17.19], [7.69, 5.198, 22.384], [3.734, 6.945, 22.769], [5.099, 6.947, 21.294], [6.08, 3.148, 17.422], [3.733, 10.445, 22.774], [0.236, 7.401, 16.276], [4.705, 9.113, 13.939], [4.825, 6.945, 19.228], [8.936, 1.697, 20.802], [5.06, 9.853, 19.032], [0.968, 5.195, 21.001], [5.097, 10.446, 21.296], [3.922, 5.188, 18.49], [7.405, 7.116, 18.734], [0.029, 3.017, 19.092], [1.747, 8.999, 18.117], [3.682, 8.7, 20.813], [6.648, 3.285, 15.256], [10.167, 6.833, 19.194], [1.578, 3.516, 12.557], [5.058, 3.51, 19.158], [6.212, 8.698, 21.0], [5.1, 3.446, 21.293], [2.186, 7.938, 16.02], [7.525, 0.388, 18.946], [6.214, 1.695, 21.007], [3.47, 1.189, 14.946], [10.355, 6.947, 21.282], [3.61, 8.469, 18.668], [8.987, 6.95, 22.752], [6.544, 10.444, 22.818], [7.689, 8.698, 22.385], [8.94, 5.199, 20.798], [8.52, 5.575, 18.745], [1.289, 3.447, 22.82], [8.985, 10.449, 22.762], [3.686, 1.693, 20.813], [6.289, 0.894, 14.215], [5.008, 10.179, 15.603], [2.905, 8.044, 12.002], [7.691, 1.696, 22.389], [10.351, 10.449, 21.286], [3.734, 3.442, 22.769], [8.147, 1.791, 14.842], [8.894, 1.727, 18.643], [6.214, 5.198, 20.999], [6.545, 3.45, 22.814], [1.292, 6.944, 22.815], [2.862, 6.723, 17.619], [8.984, 3.448, 22.755], [10.39, 8.706, 18.51], [3.686, 5.193, 20.813], [5.072, 2.4, 14.186], [0.968, 1.698, 21.004], [6.546, 6.948, 22.813], [3.904, 8.985, 16.724], [0.144, 3.68, 16.291], [6.421, 5.68, 14.782], [5.916, 10.109, 12.294], [8.826, 2.025, 16.669], [8.22, 9.07, 15.762], [9.937, 5.506, 14.412], [8.856, 9.127, 17.416], [10.071, 4.77, 11.512], [7.646, 5.558, 12.635], [9.271, 2.993, 13.583], [2.583, 10.379, 12.621], [7.776, 3.58, 18.581], [4.024, 7.6, 13.297], [9.169, 4.787, 12.983], [0.47, 2.39, 13.263], [0.934, 1.915, 14.875]]}, "structure_after_r2SCAN": {"cell_angstrom": [10.5, 10.5, 28.0], "elements": "O O Si O Si O Si O O O O Si O Si O O Si O O O O O O Si O O O O Si O O O Si Si Si O O Si O O Si O Si O O Si Si O O Si O Si Si O Si Si O O O O O O O O O O O Si O O Si Si O O Hf Hf O O O Hf Hf O O O O Hf Hf O Hf O Hf Hf O O O O O O O Hf Hf O O O O O O O O O Hf Hf O O O Hf Hf O O Hf O Hf O O O O Hf O Hf Hf O Hf Hf O O O O O Hf O Hf O O O Na Na Na O Al O O O O O Na O Al Al Al O", "tags": "0000110011101101010100000011000010000101101100111010111101000110010010101112212211121221222121112122111121111221121212222122211122211222121212211111111111111111", "positions_angstrom": [[2.664, 7.051, 7.396], [5.564, 3.476, 7.868], [6.219, 0.589, 6.898], [2.446, 10.055, 8.808], [1.805, 0.721, 15.399], [7.278, 9.779, 9.994], [6.163, 3.412, 6.367], [1.375, 8.033, 5.364], [9.158, 9.587, 11.761], [6.627, 6.267, 10.035], [8.978, 5.283, 16.593], [8.824, 4.387, 7.185], [5.149, 6.411, 12.471], [5.164, 2.474, 11.36], [7.292, 1.156, 8.01], [2.008, 5.605, 10.936], [5.41, 6.345, 5.874], [3.8, 7.13, 9.739], [6.736, 7.254, 5.565], [0.172, 10.251, 9.822], [0.376, 8.959, 7.615], [8.032, 5.595, 7.865], [9.531, 3.603, 8.426], [0.558, 3.048, 8.448], [3.46, 4.846, 8.446], [6.916, 9.828, 6.163], [1.49, 9.672, 15.072], [6.192, 1.547, 10.475], [0.179, 8.973, 6.017], [4.008, 6.889, 5.18], [3.392, 2.081, 8.468], [5.607, 4.732, 5.55], [1.059, 4.31, 11.185], [7.649, 8.38, 6.355], [3.836, 6.4, 8.324], [9.908, 4.815, 6.045], [5.872, 1.86, 5.901], [9.893, 0.362, 11.058], [5.21, 6.528, 7.472], [1.271, 7.874, 9.821], [9.387, 6.368, 15.433], [7.77, 8.082, 7.966], [6.57, 6.459, 11.707], [8.821, 7.489, 10.044], [9.162, 8.438, 5.718], [3.307, 0.58, 7.846], [7.78, 6.779, 8.96], [0.375, 1.004, 12.121], [8.136, 7.295, 15.019], [0.934, 4.253, 5.939], [8.504, 10.303, 14.554], [4.21, 3.451, 8.732], [7.405, 0.878, 9.635], [5.809, 3.278, 12.614], [1.077, 9.237, 9.008], [8.141, 8.697, 10.897], [0.987, 2.714, 5.318], [4.508, 3.495, 10.316], [1.383, 4.032, 7.469], [1.86, 5.415, 5.306], [4.829, 0.07, 7.594], [1.153, 3.22, 9.933], [8.782, 1.358, 10.368], [2.594, 0.757, 6.391], [7.766, 3.491, 6.386], [4.2, 1.478, 12.208], [0.278, 0.039, 5.51], [2.464, 6.873, 5.776], [7.047, 8.042, 11.892], [0.528, 1.597, 7.699], [2.435, 7.132, 10.657], [1.073, 1.298, 6.169], [5.074, 1.402, 16.374], [2.225, 3.652, 18.076], [1.703, 1.956, 18.7], [2.223, 8.501, 22.11], [0.753, 8.504, 20.716], [2.923, 6.811, 14.409], [8.723, 8.512, 20.509], [2.225, 1.499, 22.109], [6.739, 8.948, 18.283], [10.178, -0.028, 18.904], [4.883, 4.597, 16.645], [1.077, 10.252, 22.53], [6.401, 9.116, 16.264], [2.224, 4.997, 22.107], [10.141, 3.25, 20.994], [1.826, 1.043, 17.011], [7.478, 5.003, 22.094], [3.522, 6.75, 22.48], [4.887, 6.752, 21.004], [5.894, 2.986, 17.206], [3.521, 10.25, 22.485], [0.035, 7.33, 16.152], [4.602, 8.99, 13.733], [4.634, 6.737, 18.943], [8.724, 1.502, 20.512], [4.877, 9.683, 18.756], [0.756, 5.0, 20.711], [4.885, 10.251, 21.007], [3.697, 5.015, 18.192], [7.23, 6.934, 18.436], [-0.138, 2.83, 18.827], [1.599, 8.836, 17.889], [3.47, 8.505, 20.524], [6.572, 3.125, 15.156], [9.978, 6.634, 18.914], [1.5, 3.536, 12.537], [4.818, 3.329, 18.898], [5.999, 8.503, 20.711], [4.888, 3.25, 21.004], [2.014, 7.794, 15.763], [7.296, 0.275, 18.636], [6.001, 1.5, 20.717], [3.281, 0.971, 14.693], [10.142, 6.752, 20.993], [3.44, 8.277, 18.39], [8.774, 6.755, 22.462], [6.331, 10.249, 22.529], [7.476, 8.503, 22.096], [8.727, 5.004, 20.509], [8.336, 5.395, 18.46], [1.077, 3.252, 22.531], [8.772, 10.254, 22.472], [3.473, 1.498, 20.523], [6.144, 0.765, 14.047], [4.847, 10.022, 15.382], [2.794, 8.024, 11.931], [7.479, 1.5, 22.1], [10.139, 10.254, 20.997], [3.521, 3.247, 22.48], [8.029, 1.69, 14.6], [8.753, 1.524, 18.346], [6.001, 5.003, 20.71], [6.332, 3.255, 22.525], [1.08, 6.749, 22.525], [2.644, 6.546, 17.347], [8.772, 3.253, 22.465], [10.227, 8.485, 18.179], [3.473, 4.998, 20.524], [4.917, 2.258, 14.118], [0.755, 1.503, 20.715], [6.333, 6.753, 22.524], [3.725, 8.793, 16.45], [0.055, 3.592, 16.167], [6.284, 5.45, 14.55], [5.707, 10.021, 12.042], [8.772, 1.846, 16.4], [8.044, 8.964, 15.513], [9.912, 5.492, 14.199], [8.663, 9.021, 17.171], [10.028, 4.755, 11.356], [7.576, 5.485, 12.499], [9.193, 2.954, 13.416], [2.502, 10.324, 12.504], [7.61, 3.394, 18.301], [3.924, 7.475, 13.155], [9.112, 4.736, 12.81], [0.403, 2.37, 13.178], [0.815, 1.838, 14.779]]}, "run_times": ["melt and quench of 2 cells with the learned potential PET-MAD, 64 runs (160 atoms): 2,497 to 6,176 s each on 4 vCPUs (AMD EPYC, Intel Xeon).", "r²SCAN relaxation, 125 runs (160 atoms): 102 to 936 s each on 16 vCPUs (AMD EPYC, Intel Xeon).", "HSE06 single point, 4 runs (160 atoms): 386 to 855 s each on 16 vCPUs (AMD EPYC, Intel Xeon)."]}